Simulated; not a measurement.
{"formula": "GeSi", "space_group": "F-43m", "property": "point defect", "of": {"defect": "interstitial Pd"}, "method": {"name": "DD-RSH-CAM supercell at one k-point, with the atoms relaxed from where r²SCAN left them after a search in PBEsol, and corrected for its size, with r²SCAN's changes of energy in a larger supercell of 128 atoms", "program": "VASP 6.6.1, with our DFT code for the band gap and the permittivities, our DFT code for the step to the valence-band top, and pydefect 0.10.1 for the correction", "known_error": "Only four levels of V to Ni in semiconductors were checked, which were 0.5 eV from measured ones on average and up to 1.2; those tests had no larger supercell, no relaxation in the hybrid and no 4d or 5d guest. This method failed a later check on impurities of many sorts, though it would have passed without the cases in Ge. It missed 6 of 24 measured levels, and we allowed at most a fifth. With each missed one put at a band edge, it was off by 19% of the gap on average, and a guess of mid-gap by 28%. That leaves out 82 more, which it hadn't settled or hadn't been run for. Of the 17 in hosts other than Ge it missed 3, and was off by 14%, against that guess's 25%. Any check of this hybrid's levels against measurement, here or in the notes, used r²SCAN's step from the supercell's highest filled level to the valence-band top. None was repeated with the hybrid's own step, which is used here. That step is calculated in our DFT code, and is taken to be the same in VASP."}, "notes": ["Only its likeliest places were calculated, so a lower one may have been missed. Only the nearest neighbours are listed, so longer bonds may be left out."], "caution": "Some of these results are doubtful; see the notes after them.", "structure": {"cell": {"a": 5.545}, "sites": [["Ge", "4a", 0, 0, 0], ["Si", "4c", 0.25, 0.25, 0.25]], "relaxed_in": "r²SCAN", "starting_structure": "a calculated one from the Materials Project"}, "values": {"host_band_gap_eV": 1.01, "stable_charges": [0], "further_charges_may_be_stable": true, "transition_levels": []}, "ground_state": {"method": "r²SCAN", "program": "our DFT code", "energy_above_hull_meV_per_atom": 13, "magnetic_order": "none"}, "notes_on_the_results": {"notes": ["Charges from +4 to 0 were calculated, in a supercell of 54 atoms whose images lie 11.8 Å apart. There, at one mean-value k-point, away from Γ, VASP relaxed 19 defect structures with PBEsol, and then, with r²SCAN, the best at each charge that the defect held. A relaxation stops, often at its first step in the second functional, once it is predicted to gain under 4 meV more in the first or 8 meV in the second, and that gain is counted. One that runs out of steps may have up to 50 meV left. The size correction (after Kumagai and Oba) uses a static permittivity of 13.0.", "VASP then relaxed the perfect cell and five of the defect's structures in DD-RSH-CAM, on the same lattice. The perfect cell's atoms hardly moved. The valence-band top is the perfect cell's highest level, moved by DD-RSH-CAM's own step from its k-point to the true top, and the gap of 1.0 eV is DD-RSH-CAM's by our DFT code. The step from the perfect cell's highest filled level to the valence-band top is 0.23 eV, by two DD-RSH-CAM runs in our DFT code on r²SCAN's structures: the perfect supercell at its one k-point, and the crystal's own cell on a k-mesh. Having only one k-point shifts that level, usually downwards through the exact exchange, and counting the step from it cancels that error. DD-RSH-CAM's share of exact exchange falls from 100% at short range to 8% at long range, which is the inverse of the crystal's electronic permittivity, and is half way between at 0.4 Å.", "With r²SCAN, VASP also relaxed the states that are stable or nearly so in a larger supercell, of 128 atoms whose images lie 15.7 Å apart, and corrected them likewise. That changed their energies by −0.01 eV at +1 and +0.02 eV at 0. DD-RSH-CAM wasn't run in that cell, and its energies at those charges are given the same changes.", "The defect is neutral at every Fermi level, with no level found in the gap. No positive state was found to be stable in the gap (though the crossing (+1/0) lies only 0.03 eV inside the valence band). No negative state was found to be stable in the gap.", "Counting from the valence-band top, the study from r²SCAN's energies, in HSE06's gap of 1.1 eV, has no level in the gap.", "At a charge of 0, it has 4 Si at 2.41 to 2.73 Å and 3 Ge at 2.62 Å.", "At a charge of +2 it can rearrange, but the best such structure that was found misses being stable by 0.14 eV where it comes nearest: it has 3 Si at 2.39 Å and 3 Ge at 2.47 to 2.53 Å.", "The defect's own relaxation in DD-RSH-CAM gained 0.03 eV at +4, 0.01 eV at +3, 0.06 eV at +2, 0.01 eV at +1 and 0.01 eV at 0.", "Where Pd has a partly filled d or f shell, its levels are less sure, since its starting structures and spins come from semilocal functionals, and a hybrid too can misplace such a shell. No run was made at a negative charge, since the search stops where PBEsol shows no level of the defect's own for more electrons, so such a state isn't ruled out.", "Another form of this crystal is 5 meV per atom lower, so this one may be unstable to a distortion that this supercell can't hold.", "The functionals r²SCAN, HSE06 and DD-RSH-CAM agree that this defect stays neutral, with no donor or acceptor level. Further charges may be stable in each. These results aren't independent: each hybrid starts from r²SCAN's structures and spins and tries no other charge, and r²SCAN takes HSE06's band edges.", "The remaining notes are on the crystal's structure and ground state.", "At its size, the gap in r²SCAN is typically 20 to 40% too narrow, by our tests, and can be under half the real one."]}, "run_times": {"this_property": ["Our DFT code, r²SCAN DFPT permittivity and Born charges with their ground state (2 atoms, 7×7×7 k-mesh, 10×10×10 k-mesh for the density and further k-points of its own for the field's response): 20 s on 4 vCPUs (Intel Xeon Platinum 8488C).", "Our DFT code, RPA@r²SCAN dielectric matrix at one q-point with its ground state (2 atoms, 2×2×2 k-mesh, 383 empty bands, 150 eV screening cutoff): 2 s on 4 vCPUs (AMD EPYC).", "Our DFT code, DD-RSH-CAM single point (2 atoms, 7×7×7 k-mesh): 4 s on 16 vCPUs (AMD EPYC).", "Our DFT code, DD-RSH-CAM's screened stand-in single point with band energies (2 atoms, 7×7×7 k-mesh, bands at 3 k-points): 7 s on 16 vCPUs (AMD EPYC).", "Our DFT code, r²SCAN single point (2 atoms, 6×6×6 k-mesh): 2 s on 4 vCPUs (AMD EPYC 9R05).", "Our DFT code, HSE06 single point with band energies (2 atoms, 7×7×7 k-mesh, bands at 3 k-points): 6 s on 16 vCPUs (AMD EPYC).", "Our DFT code, r²SCAN single point with band energies (2 atoms, 432 k-points, bands at 4 k-points): 3 s on 4 vCPUs (Intel Xeon 6975P-C).", "Our DFT code, r²SCAN DFPT Γ-point phonons, permittivity and Born charges with their ground state (2 atoms, 7×7×7 k-mesh, 10×10×10 k-mesh for the density and further k-points of its own for the field's response): 12 s on 4 vCPUs (Intel Xeon 6975P-C).", "pydefect, finite-size charge corrections, 25 runs: 2 to 3 s each on 4 vCPUs (AMD EPYC), summing to 62 s.", "Our DFT code, DD-RSH-CAM single point of the perfect supercell for the step to the valence-band top (54 atoms, 1 k-point): 11 s on 16 vCPUs (Intel Xeon).", "Our DFT code, DD-RSH-CAM single point with band edges for the step to the valence-band top (2 atoms, 576 k-points): 10 s on 16 vCPUs (Intel Xeon).", "Its runs, timed or not, include those on the perfect crystal, and the semilocal search for the defect's structures."]}}